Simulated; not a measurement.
{"fragment": "NH3", "formula": "H3N", "covered_by": "O*, 12 in the cell, or 11.9 a nm²", "face": "Rh(111)", "about": "Part of a network of reactions for the thermal atomic layer deposition of Rh on itself. The slab was cut from the crystal at rev-vdW-DF2's lattice (a = 3.811 Å), and is 6.6 Å thick, with its lowest 50% of atoms held. In rev-vdW-DF2's tests of this slab with Cl, CO and an adatom, a finer k-mesh than the energies' moved an energy of adsorption by up to 0.01 eV (0.6%), a wider cell (where the site was the same) by 0.04 eV (2.1%), and more held layers by 0.06 eV (3.0%), where the percentages are of those energies' mean size. The clean slab has no moment in rev-vdW-DF2, but r²SCAN+rVV10 has a magnetic state that is 3 meV an atom lower, which isn't used.", "method": "Plane-wave PAW DFT in our DFT code. rev-vdW-DF2 made the structures and vibrations, from starts that learned potentials proposed, and r²SCAN+rVV10, optB88-vdW and RPBE are single points on those structures. optB88-vdW is close kin to rev-vdW-DF2, so their agreement shows little. RPBE has no dispersion, so it binds large fragments too weakly, to the slab and to each other. A star marks what is adsorbed. Energies are electronic, with no zero-point energy unless they say so. PET-MAD ran with D3 dispersion. The slab is Rh64, with its lowest 32 atoms held, in a cell of 1.01 nm² by 22.5 Å, with a dipole correction. Its k-mesh is 2×2 shifted for structures and 3×3 shifted for energies, which are extrapolated from a Gaussian smearing of 0.2 eV. Each energy had a search for lower electronic states. rev-vdW-DF2's also tested for a magnet, and the other methods have spin only where it found one. In a bond or a structure the slab's atoms are marked (s) and the layer's (l), and z is from the slab's highest atom under the layer alone. Atoms count as bonded within 1.22 times the sum of their covalent radii plus 0.1 Å, and hollows of different stacking aren't told apart. Wavenumbers are with the slab held still, so by the reduced mass the stretch of a bond to one of its atoms is too low, by up to about half where that atom is much the lighter. The layer is held still too, so the stretch of a heavy atom's bond to one of its light atoms can be several times too low. The layer's copies are spectators, and whatever the equation names is added to them. Every structure has that same count, which stay whole on the slab but are arranged anew, and its energy is taken against the layer alone, as its own search arranged it, which needn't be the lowest way. What is added can squeeze the spectators into the rest of a small cell, which can cost more than on a wide face at this coverage. Only a metal atom that is added, bare or in a complex, may bond to spectators, and not if one of its ligands is their like. Any other bond to one counts as another species, and so as another step. Whether such a layer would form, or last at a process's temperature, isn't tested here.", "the_layer_alone_in_rev-vdW-DF2": {"copies_by_their_bonds": {"O to 3 Rh": 12}}, "known_errors": ["Against 9 binding energies of H, O and small molecules on Ru, Rh and Ir, derived from measurements, the mean absolute error was 0.33 eV (29% of the mean size) in rev-vdW-DF2, 0.49 (43%) in r²SCAN+rVV10, 0.33 (29%) in optB88-vdW and 0.29 (25%) in RPBE. In rev-vdW-DF2, all of them were too strong. RPBE's error is mostly that of NH₃ and two alkanes, which it binds too weakly or not at all. In rev-vdW-DF2, 7 differences between them of over 0.2 eV (0.61 on average) were 25% off, and 100% had the right sign. So rev-vdW-DF2 missed our pass mark (0.2 eV and 25%, with differences under 50% off and 85% right in sign). Trends between faces are barely tested. No measured case had a halogen, a precursor or a large ligand, or was on Mo or a compound.", "That check is of clean faces. Among spectators only two values were checked, water's binding among O on Ru and CO's barrier to burning among O on Rh (with 0.44 of a layer, against the measured 0.5), and the mean absolute error was 0.18 eV (20% of the mean size) in rev-vdW-DF2, 0.33 (37%) in r²SCAN+rVV10, 0.18 (21%) in optB88-vdW and 0.27 (30%) in RPBE. These are too few for a pass.", "A lower arrangement may exist. A fragment that is no step's reactant has seldom had such a start.", "Of 161 random states and tops on covered faces, a search twice as long from another seed found one lower by over 0.1 eV for 29 (18%), by 1.12 eV at most, and only a higher one for 25. It found one for 1 of the 2 that had none.", "In 14 random cases with no spin in the narrower cells, VASP's r²SCAN+rVV10 gave the saddles' heights over their two ends within 0.008 eV of this program's on average (1.0% of their mean size), and 0.04 eV at worst."], "search": "The learned potential PET-MAD relaxed 72 starts, and then 32 changes to the lowest. Another learned potential relaxed the lowest again. DFT relaxed 4 of the proposed structures. The given state is from one that was taken from the path of a step.", "reaction": "NH3(g) → NH3*", "its_energy_eV": {"covered": {"rev-vdW-DF2": -1.44, "r²SCAN+rVV10": -1.68, "optB88-vdW": -1.49, "RPBE": -0.85, "range": "0.83 eV, 61% of their mean size (0.24 eV without RPBE)", "signs": "agree"}, "clean": {"rev-vdW-DF2": -1.14, "r²SCAN+rVV10": -1.26, "optB88-vdW": -1.13, "RPBE": -0.59}}, "rise_from_the_clean_face_eV": {"rev-vdW-DF2": -0.3, "r²SCAN+rVV10": -0.42, "optB88-vdW": -0.36, "RPBE": -0.26, "range": "0.16 eV, 48% of their mean size (0.12 eV without RPBE)", "signs": "agree"}, "in_rev-vdW-DF2": {"bonded": "N to 1 Rh", "bonded_on_the_clean_face": "N to 1 Rh", "bonds_to_the_slab_Å": {"N1–Rh(s)": [2.14]}, "own_bonds_Å": {"N1–H2": 1.03, "N1–H3": 1.03, "N1–H4": 1.03}, "bader_charge_e": 0.27, "bader_charges_e": {"N1": -0.99, "H2": 0.42, "H3": 0.42, "H4": 0.42}, "work_function_eV": {"the_layer_alone": 6.73, "with_it": 5.76}, "wavenumbers_cm-1": "158 160 201 369 709 710 1204 1583 1587 3285 3391 3405", "to_the_nearest_spectators_Å": ["H2–O(l) 2.26", "H4–O(l) 2.26", "H3–O(l) 2.33"], "structure_Å": "N1 0.00 0.00 2.00; H2 -0.84 0.49 2.33; H3 0.01 -0.95 2.39; H4 0.83 0.50 2.34; Rh(s) 0.00 -0.07 -0.13; O(l) -2.50 1.46 1.15; O(l) 2.51 1.46 1.16; O(l) 0.01 -2.96 1.20"}, "run_times": ["a search for a fragment's layers with the learned potential PET-MAD (84 atoms): 712 s on 16 vCPUs (AMD EPYC).", "anneals by molecular dynamics, and relaxations with a learned potential, and not DFT (76 atoms): 110 s on one shared H100.", "relaxations with a learned potential, and not DFT, 2 runs (76 to 80 atoms): 1 s each on one shared H100.", "rev-vdW-DF2 relaxation of a slab in our DFT code, 9 runs (76 to 80 atoms): 27 to 140 s each on 16 vCPUs (AMD EPYC, Intel Xeon).", "rev-vdW-DF2 single point on a slab in our DFT code, with a search for lower electronic states, 3 runs (76 to 80 atoms): 16 to 421 s each on 16 vCPUs (AMD EPYC, Intel Xeon).", "a search for a fragment's poses with the learned potential PET-MAD (68 atoms): 59 s on 16 vCPUs (AMD EPYC).", "a search for a fragment's poses among spectators with the learned potential PET-MAD (80 atoms): 210 s on 16 vCPUs (Intel Xeon).", "r²SCAN+rVV10 single point on a slab in our DFT code, with a search for lower electronic states, 2 runs (76 to 80 atoms): 114 to 593 s each on 16 vCPUs (AMD EPYC, Intel Xeon).", "optB88-vdW single point on a slab in our DFT code, with a search for lower electronic states, 2 runs (76 to 80 atoms): 37 to 157 s each on 16 vCPUs (AMD EPYC, Intel Xeon).", "RPBE single point on a slab in our DFT code, with a search for lower electronic states, 2 runs (76 to 80 atoms): 30 to 35 s each on 16 vCPUs (AMD EPYC).", "rev-vdW-DF2 force constants of an adsorbate by finite differences in our DFT code (80 atoms): 816 s on 16 vCPUs (Intel Xeon)."]}